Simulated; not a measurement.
{"formula": "K2LiInAs2", "space_group": "Cmce", "property": "point defect", "of": {"defect": "K on Li's site"}, "method": {"name": "HSE06 supercell at one k-point, with the atoms held where r²SCAN+rVV10 left them after a search in PBEsol, and corrected for its size", "program": "VASP 6.6.1, with our DFT code for the band gap and the permittivities, and pydefect 0.10.1 for the correction"}, "notes": ["Charges from +2 to −2 were calculated, in a supercell of 48 atoms whose images lie 11.9 Å apart. There, at one mean-value k-point, away from Γ, VASP relaxed 16 defect structures with PBEsol, and then, with r²SCAN+rVV10, the best at each charge that the defect held. A relaxation stops, often at its first step in the second functional, once it is predicted to gain under 4 meV more in the first or 8 meV in the second, and that gain is counted. One that runs out of steps may have up to 50 meV left. The size correction (after Kumagai and Oba) uses a static permittivity of 9.0 to 14.0 by axis.", "VASP then ran HSE06 on one of the defect's structures and on the perfect cell, with the atoms held. Those are the states that were stable in r²SCAN or might become so, and the hybrid hasn't tested any other charge. The valence-band top is the perfect cell's highest level, moved by r²SCAN's step from its k-point to the true top, and the gap of 1.4 eV is HSE06's by our DFT code.", "An electron that might trap itself beside it wasn't sought. Only the nearest neighbours are listed, so longer bonds may be left out.", "The remaining notes are on the crystal's structure and ground state.", "The gap in r²SCAN+rVV10 is typically 20 to 30% too narrow, by our tests."], "values": {"host_band_gap_eV": 1.42, "stable_charges": [0], "transition_levels": []}, "structure": {"cell": {"a": 12.818, "b": 15.461, "c": 6.367}, "sites": [["K", "8e", 0.25, 0.1766, 0.25], ["K", "8f", 0, 0.1741, 0.7263], ["Li", "8d", 0.3805, 0, 0], ["In", "8d", 0.1319, 0, 0], ["As", "8e", 0.25, 0.3987, 0.25], ["As", "8f", 0, 0.0984, 0.2312]], "relaxed_in": "r²SCAN+rVV10", "starting_structure": "a measured one from the Crystallography Open Database"}, "ground_state": {"method": "r²SCAN+rVV10", "program": "our DFT code", "energy_above_hull_meV_per_atom": 0, "magnetic_order": "none"}, "notes_on_the_results": {"notes": ["The defect is neutral at every Fermi level, with no level found in the gap. No positive state was found to be stable in the gap. No negative state was found to be stable in the gap.", "Counting from the valence-band top, the study from r²SCAN+rVV10's energies, in the same gap, has no level in the gap.", "At a charge of 0, it has 4 As at 3.00 to 3.03 Å, 1 Li at 3.11 Å, 3 In at 3.28 to 3.34 Å and 2 K at 3.45 Å, where Li had 4 As at 2.75 to 2.79 Å, 1 Li at 3.06 Å, 3 In at 3.19 Å and 2 K at 3.42 Å."], "on_the_method": {"known_error": "This sort of defect wasn't checked systematically, but donors' levels deeper than 0.1 eV were 0.3 eV from measured ones on average, and anion vacancies' 0.5 eV."}}, "run_times": {"this_property": ["Our DFT code, r²SCAN single point (24 atoms, 16 k-points): 22 s on 4 vCPUs (AMD EPYC).", "Our DFT code, r²SCAN single point (24 atoms, 72 k-points): 12 s on 16 vCPUs (AMD EPYC).", "Our DFT code, r²SCAN single point with band energies (24 atoms, 16 k-points, bands at 31 k-points): 12 s on 16 vCPUs (AMD EPYC).", "Our DFT code, r²SCAN single point with band energies, 3 runs (24 atoms, 16 k-points): from 27 s (bands at 9 k-points) to 31 s (bands at 5 k-points) on 4 vCPUs (AMD EPYC), summing to 86 s.", "Our DFT code, HSE06 single point with band energies (24 atoms, 45 k-points, bands at 1 k-point): 5.1 min on 32 vCPUs (AMD EPYC).", "Our DFT code, r²SCAN single point with band energies (24 atoms, 45 k-points, bands at 4 k-points): 12 s on 16 vCPUs (AMD EPYC).", "Our DFT code, r²SCAN DFPT Γ-point phonons, permittivity and Born charges with their ground state (24 atoms, 45 k-points, further k-points of its own for the field's response): 2.9 min on 16 vCPUs (AMD EPYC).", "pydefect, finite-size charge corrections, 15 runs: 2 s each on 4 vCPUs (Intel Xeon), summing to 30 s.", "Its runs, timed or not, include those on the perfect crystal, and the semilocal search for the defect's structures."]}}